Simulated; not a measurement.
{"formula": "GdZrF7", "space_group": "P2_1", "property": "core-level binding energy in X-ray photoemission", "of": {"line": "Zr 3d5/2"}, "method": {"name": "HSE06 without the valence electrons' spin–orbit coupling, with a core electron taken out of one atom in a supercell of 36 atoms, and the valence electrons relaxed (ΔSCF)", "program": "dft", "known_error": "In our tests without moments, this calculation in HSE06 put 15 measured lines of elements past Ti too low by 0.4 to 2.8 eV, so only differences between one element's crystals should be set against measurements."}, "notes": ["The spins were started in the crystal's antiferromagnetic order.", "Counted from the valence band's top, an energy tells as much of that top as of the atom's charge, and a spectrum that is counted from the Fermi level would lie higher.", "The energies are the calculation's own, with no measured line to set their scale. In the supercell, the DFT code's search for a lower state of the electrons was off. Satellites, vibrations and surfaces are left out.", "The remaining notes are on the crystal's structure and ground state.", "The gap of a halide in r²SCAN is typically 25 to 35% too narrow, by our tests.", "r²SCAN can choose the wrong magnetic order, or give one to a crystal that really has none."], "caution": "The crystal's structure or ground state is in some doubt; see the notes after the results.", "values": {"binding_energy_from_the_valence_band_top_eV": 178.11, "counted_from": "the valence band's top"}, "structure": {"cell": {"a": 6.127, "b": 5.801, "c": 8.302, "beta": 102.86}, "sites": [["Gd", "2a", 0.1539, 0, 0.1871], ["Zr", "2a", 0.314, 0.9913, 0.7251], ["F", "2a", 0.068, 0.2259, 0.7101], ["F", "2a", 0.0479, 0.3044, 0.0223], ["F", "2a", 0.1008, 0.722, 0.709], ["F", "2a", 0.2647, 0.9982, 0.4779], ["F", "2a", 0.3594, 0.9871, 0.9725], ["F", "2a", 0.4456, 0.2516, 0.2666], ["F", "2a", 0.4375, 0.7272, 0.2545]], "relaxed_in": "r²SCAN", "starting_structure": "a calculated one from the Materials Project"}, "ground_state": {"method": "r²SCAN", "program": "dft", "energy_above_hull_meV_per_atom": 23, "magnetic_order": "antiferromagnetic", "kind_of_order_is_decided_in_this_method": false}, "notes_on_the_results": {"notes": ["The same calculation in plain r²SCAN gives 180.29 eV. Part of that difference is the core's own, and alike in all of the element's crystals.", "The hole leaves the supercell charged. The DFT code adds 1.03 eV for its periodic images, with the electrons' permittivity of 2.4 that it gives in PBEsol.", "The remaining notes are on the crystal's structure and ground state.", "Another structure of this formula, one built by analogy in space group P2_1/c, lies 5 meV per atom below the crystal.", "The magnetic order is undecided, since the lowest states are too close to rank with confidence.", "The gap depends on the order: in r²SCAN and on the same k-points, another state, with a net moment of 7.0 μB per formula unit, has a gap that is 0.10 eV narrower."]}, "run_times": {"this_property": ["HSE06 single point (18 atoms, 18 k-points, spin-polarised): 39 s on 16 vCPUs (Intel Xeon).", "PBEsol DFPT permittivity and Born charges with their ground state (18 atoms, 36 k-points, further k-points of its own for the field's response, spin-polarised): 67 s on 16 vCPUs (Intel Xeon).", "pydefect, image-charge correction: 2 s on 4 vCPUs (AMD EPYC).", "HSE06 ΔSCF core-level binding energy from a ground state and a core-hole run (36 atoms, 9 k-points, spin-polarised): 13 min on 16 vCPUs (Intel Xeon).", "r²SCAN single point (18 atoms, 18 k-points, spin-polarised): 27 s on 4 vCPUs (Intel Xeon).", "r²SCAN ΔSCF core-level binding energy from a ground state and a core-hole run (36 atoms, 9 k-points, spin-polarised): 85 s on 16 vCPUs (Intel Xeon).", "Together these used 4.2 vCPU-hours."]}}